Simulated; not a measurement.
{"formula": "V2AlC", "space_group": "P6_3/mmc", "property": "the optical frequencies, with the atoms that move in each", "method": {"name": "lattice dynamics at Γ, starting from the crystal as relaxed in MS2", "program": "VASP 6.6.1", "run_in": "MS2", "as_run": ["VASP calculated the vibrations at Γ from displacements in MS2, for the relaxed crystal."], "in_general": "The harmonic frequencies at the zone centre of the primitive cell are calculated in the ground state's own method and magnetic order, for a metal or an insulator. They leave out the longitudinal shift, anharmonicity and the rest of the zone, so they can't show that a crystal is stable. Against 15 or more crystals' measurements, r²SCAN's and HSE06's highest frequency was typically 2 or 3% off, more if soft. Our DFT code gives the force constants, or VASP the forces on displaced atoms, from which our own scripts take them. The scripts impose the crystal's symmetry and the acoustic sum rule, and find the modes."}, "notes": ["VASP calculated the vibrations at Γ from displacements in MS2, for the relaxed crystal."], "structure": {"cell": {"a": 2.885, "c": 13.063}, "sites": [["V", "4f", "1/3", "2/3", 0.5857], ["Al", "2c", "1/3", "2/3", 0.25], ["C", "2a", 0, 0, 0]], "relaxed_in": "MS2", "starting_structure": "a calculated one from the Materials Project"}, "values": {"lowest_optical_vibration_at_Γ_in_cm⁻¹": 112, "highest_vibration_at_Γ_without_the_longitudinal_shift_in_cm⁻¹": 711}, "notes_on_the_results": {"notes": ["Optical vibrations at Γ in cm⁻¹, each with the element that has the largest share of its kinetic energy: 112 (×2, 90% V), 164 (×2, 88% Al), 166 (90% V), 199 (×2, 81% Al), 265 (×2, 100% V), 265 (×2, 88% V), 265 (63% Al), 358 (81% Al), 365 (100% V), 396 (63% V), 672 (90% C), 673 (90% C), 711 (×2, 90% C), 711 (×2, 90% C).", "Each element's frequency in cm⁻¹, if one of its atoms moved in every primitive cell, all in step, with the other atoms held, as a root mean square over sites and directions: V 275, Al 236 and C 663. That leaves out the forces between an atom and its own copies, the nearest 2.9 Å away, so an atom that moved alone could be far faster. The root mean square of all the frequencies at Γ, with the three acoustic ones as zero, is 402 cm⁻¹."]}, "run_times": {"this_calculation": ["VASP, MS2 forces in one displaced cell for Γ phonons, 5 runs (8 atoms, 1,156 k-points): 6.2 to 17 min each on 16 vCPUs (AMD EPYC), summing to 56 min."]}}